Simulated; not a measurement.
{"formula": "C6H13NO3", "space_group": "P-1", "property": "refractive index and optical absorption", "method": {"name": "r²SCAN+rVV10 by independent particles, moved to HSE06's gap, without excitons, local fields, phonons or spin–orbit coupling", "program": "dft", "known_error": "In our tests on three crystals of molecules or rare-gas atoms the refractive index was 6 to 9% too high, partly because their relaxed cells are denser than the measured ones."}, "notes": ["The onsets rest on HSE06's gap, which is too narrow in such crystals, and leave out excitons, which lower a real edge and so take back much of that error, or reverse it. In our two tests, that gap lay 0.3 and 0.4 eV above the measured edge of absorption.", "Coordinates of k are in the reciprocal axes of the conventional cell.", "The remaining notes are on the crystal's structure and ground state.", "In a crystal of molecules, the gap in r²SCAN+rVV10 was typically 35 to 45% narrower than by G₀W₀ in our tests."], "values": {"refractive_index_at_long_wavelengths": 1.56, "electronic_permittivity": 2.44, "refractive_index_at_589_nm": 1.57, "refractive_index_at_589_nm_by_polarisation": {"at 44° from c": 1.53, "at 44° from b": 1.57, "at 45° from a": 1.62}, "birefringence_at_long_wavelengths": 0.082, "birefringence_at_589_nm": 0.088, "abbe_number": 69, "onset_of_direct_absorption_at_1_per_μm_eV": 6.94, "onset_above_band_gap_eV": 0.43, "onset_of_direct_absorption_at_10_per_μm_eV": 7.48, "direct_absorption_at_589_nm_per_μm": 0, "efficiency_of_an_ideal_solar_cell_0.5_μm_thick_by_direct_absorption_percent": 0.0}, "structure": {"cell": {"a": 5.772, "b": 7.042, "c": 9.478, "alpha": 83.72, "beta": 73.62, "gamma": 78.96}, "sites": [["C", "2i", -0.0091, 0.2616, 0.4235], ["C", "2i", 0.1705, 0.3937, 0.3412], ["C", "2i", 0.2064, 0.1847, 1.0043], ["C", "2i", 0.2638, 0.0363, 0.7852], ["C", "2i", 0.3605, 0.3353, 0.9255], ["C", "2i", 0.4257, 0.1773, 0.697], ["H", "2i", 0.0116, 0.2369, 1.0114], ["H", "2i", 0.0115, 0.7542, 0.4603], ["H", "2i", 0.0539, 0.1177, 0.3799], ["H", "2i", 0.1941, 0.6861, 0.5869], ["H", "2i", 0.0718, 0.0918, 0.7855], ["H", "2i", 0.1719, 0.4232, 0.7631], ["H", "2i", 0.2293, 0.1528, 0.1151], ["H", "2i", 0.2919, 0.4729, 0.9777], ["H", "2i", 0.3228, 0.8954, 0.7372], ["H", "2i", 0.383, 0.877, 0.3048], ["H", "2i", 0.4094, 0.2051, 0.5842], ["H", "2i", 0.4687, 0.4653, 0.7131], ["H", "2i", 0.4487, 0.7124, 0.0738], ["O", "2i", 0.1111, 0.5215, 0.2476], ["O", "2i", 0.2827, 0.0073, 0.9326], ["O", "2i", 0.3747, 0.3664, 0.3709], ["N", "2i", 0.3526, 0.3646, 0.7692]], "relaxed_in": "r²SCAN+rVV10", "starting_structure": "a measured one from the Crystallography Open Database"}, "ground_state": {"method": "r²SCAN+rVV10", "program": "dft", "energy_above_hull_meV_per_atom": 134, "magnetic_order": "none"}, "notes_on_the_results": {"notes": ["Every transition is moved up by 1.29 eV, which makes the least direct gap 6.52 eV, as in HSE06. That is also its band gap, to within 0.02 eV.", "The transition across r²SCAN+rVV10's least direct gap, at the zone-boundary point k = (0.5, 0.5, 0), is weak: its Kane energy 2|p|²/m is 0.08 eV, as a mean over polarisations. The first transition at that point whose mean Kane energy is 1 eV or more lies 1.70 eV higher.", "Direct absorption that is under 1 per μm, but can still matter in a thick piece, begins at the least direct gap of 6.52 eV.", "Some polarisation reaches 1 per μm at 6.56 eV, and at 7.28 eV all of them do, a spread of 0.72 eV. The first polarisation lies at 23° from a and the last at 29° from b, 89° apart. In between, the strongest absorption falls back to 1.3 per μm, at 6.86 eV.", "Up to 14 eV, the mean ε₂, smoothed by 0.1 eV, has peaks of 1.4 at 7.7 eV, 1.5 at 8.2 eV and 1.8 at 10.2 eV.", "The remaining notes are on the crystal's structure and ground state.", "Its volume ends 8% smaller than in the measured structure from which it began. The calculation leaves out thermal and zero-point expansion.", "Another structure of this formula, in space group Pna2_1, made of separate C₆H₁₁O₂N and H₂O groups, lies 53 meV per atom below the crystal."]}, "run_times": {"this_property": ["HSE06 single point with band energies (46 atoms, 18 k-points, bands at 6 k-points): 24 s on 16 vCPUs (Intel Xeon).", "r²SCAN+rVV10 single point with independent-particle optics (46 atoms, 60 k-points, 158 bands, k·p interpolation between the k-points): 22 s on 16 vCPUs (AMD EPYC).", "r²SCAN+rVV10 single point with independent-particle optics (46 atoms, 60 k-points, 1 k-point for the optics, 69 empty bands): 16 s on 16 vCPUs (AMD EPYC).", "Together these used 17 vCPU-minutes."]}}